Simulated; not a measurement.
{"formula": "RbSr2RuO5", "space_group": "Immm", "property": "relaxed structure and formation energy", "method": {"name": "r²SCAN", "program": "dft", "known_error": "On oxides and halides in our tests, it missed measured formation enthalpies by 0.07 eV per atom and volumes by 1% on average. Its competing phases and elements may have used any of our builds. Put on one zero, their energies agreed within 0.13 meV per atom in nine of ten, but about one magnetic run in fifty ended in another state."}, "notes": ["A learned potential took the relaxation's first steps, and DFT finished it. No distortion of lower symmetry was looked for, except any that an order of spins or orbitals brings, so the crystal may be unstable against one.", "The hull is built from a list of measured and predicted phases of these elements, in the same method. Most of those were relaxed by a learned potential and then loosely by DFT, which in a few left the potential's cell as it was.", "In our tests the cohesive energies of 22 transition metals missed by 0.4 eV per atom on average, and a compound carries its elements' errors in proportion.", "A label such as O1 counts that element's sites, in the structure's order.", "The formation energy is relative to bcc Rb, fcc Sr (ferromagnetic in r²SCAN, unlike the real metal; the moments lower that metal by about 8 meV per Sr atom), hcp Ru and O₂ molecules.", "Our list of phases has no other structure of this formula, so none was compared.", "Its gap is called direct or indirect in the zone of the magnetic cell, which is twice as large as the crystal's primitive cell and folds its bands.", "The calculation leaves out spin–orbit coupling, which is strong on Ru, and can change or remove the moments, and with them the order and any gap.", "r²SCAN can choose the wrong magnetic order, or give one to a crystal that really has none."], "caution": "Some of these results are doubtful; see the notes after them.", "structure": {"cell": {"a": 3.913, "b": 6.23, "c": 11.347}, "sites": [["Rb", "2a", 0, 0, 0], ["Sr", "4j", 0.5, 0, 0.2789], ["Ru", "2c", 0.5, 0.5, 0], ["O", "2d", 0.5, 0, 0.5], ["O", "8l", 0, 0.2135, 0.3714]], "relaxed_in": "r²SCAN", "before_relaxation": {"source": "a calculated one from the Alexandria database", "space_group": "Immm", "cell": {"a": 4.003, "b": 6.294, "c": 11.435}, "sites": [["Rb", "2a", 0, 0, 0], ["Sr", "4j", 0.5, 0, 0.2804], ["Ru", "2c", 0.5, 0.5, 0], ["O", "2d", 0.5, 0, 0.5], ["O", "8l", 0, 0.2139, 0.3706]]}}, "values": {"formation_energy_eV_per_atom": -2.185, "energy_above_hull_meV_per_atom": 0, "cohesive_energy_eV_per_atom": 4.94, "band_gap_eV": 1.44, "gap_is_direct": false, "least_direct_gap_eV": 1.5, "density_g_per_cm3": 5.3, "volume_Å3_per_atom": 15.37, "magnetic_order": "antiferromagnetic", "kind_of_order_is_decided_in_this_method": true, "net_moment_μB_per_formula_unit": 0.0, "dimensions_of_bonding": 3, "is_polar": false, "nearest_neighbours_Å": {"Ru–O": 1.96, "Sr–O": 2.47, "Rb–O": 3.02}, "neighbours": {"Rb": "10 O (8 at 3.02 and 2 at 3.11 Å)", "Sr": "7 O (2 at 2.47, 1 at 2.51 and 4 at 2.59 Å)", "Ru": "6 O (2 at 1.96 and 4 at 1.97 Å) [RuO₆ octahedron, angles 85 to 95°]", "O1": "2 Ru at 1.96 Å (180° apart), 2 Sr at 2.51 Å and 2 Rb at 3.11 Å", "O2": "1 Ru at 1.97 Å, 3 Sr (1 at 2.47 and 2 at 2.59 Å) and 2 Rb at 3.02 Å"}, "shortest_distances_of_other_pairs_Å": {"Sr–Ru": 3.18, "Rb–Ru": 3.68, "Rb–Sr": 3.72, "Sr–Sr": 3.74, "Rb–Rb": 3.91, "Ru–Ru": 3.91}, "lowest_mixture_of_other_formulas": [{"formula": "Sr4Ru2O9", "space_group": "P321", "share_of_atoms": 0.417, "formation_energy_eV_per_atom": -2.319, "structure_is_from": "the Materials Project"}, {"formula": "Sr4RuO6", "space_group": "R-3c", "share_of_atoms": 0.306, "formation_energy_eV_per_atom": -2.584, "structure_is_from": "Alexandria"}, {"formula": "Rb4RuO5", "space_group": "P-1", "share_of_atoms": 0.278, "formation_energy_eV_per_atom": -1.461, "structure_is_by_analogy": true}], "energy_above_that_mixture_meV_per_atom": -23}, "notes_on_the_results": {"notes": ["Through its 7 O, Sr shares faces with 2 Ru, edges with 6 Sr, and corners with 1 Sr and 2 Ru. Through its 6 O, Ru shares faces with 4 Sr, and corners with 4 Sr and 2 Ru (Ru–O–Ru 180°). That count leaves out Rb.", "The relaxed crystal is itself among the listed phases, one from Alexandria.", "Without a U, the gap in r²SCAN of a compound with moments on an open d shell can be several times too narrow."]}, "run_times": {"relaxation_and_ground_state": ["The learned potential PET-MAD, first guess at the structure, which DFT may not use (9 atoms): 16 s on 4 vCPUs (Intel Xeon).", "r²SCAN single point, 10 runs: from 5 s (9 atoms, 96 k-points, light settings) to 23 s (9 atoms, 360 k-points, spin-polarised) on 4 vCPUs, summing to 2.1 min.", "r²SCAN single point, 2 runs (spin-polarised): 11 s (18 atoms, 150 k-points) and 17 s (36 atoms, 40 k-points, light settings) on 16 vCPUs (AMD EPYC).", "r²SCAN relaxation, 2 runs (spin-polarised, 6 steps): 6 s (9 atoms, 135 k-points) and 10 s (18 atoms, 36 k-points) on 16 vCPUs.", "r²SCAN single point with band energies, 2 runs (18 atoms, 150 k-points, spin-polarised): 11 s (bands at 55 k-points) and 16 s (bands at 78 k-points) on 16 vCPUs (AMD EPYC).", "Together these used 28 vCPU-minutes."]}}